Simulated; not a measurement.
{"formula": "Sc2Ni2Zn", "space_group": "Immm", "property": "orbital make-up of the electronic states", "method": {"name": "r²SCAN, with Löwdin's projections of the states", "program": "our DFT code", "known_error": "In our tests on 61 crystals, our DFT code and VASP agreed within 0.05 eV on a centre and 1 point on a share nine times in ten, but another choice of orbitals often changes a share by 10 to 60% of itself, and typically moves a centre by 0.1 eV, or by 0.3 for an early metal's d and 0.7 for a metal's p."}, "notes": ["Our DFT code projects the states on free atoms' orbitals, made orthogonal by Löwdin's method, and our own script averages over energy, so counts and shares are approximate.", "A shell's centre is the mean energy of the middle 80% of its filled states, over all its element's atoms, and its marks are the means around their 10% and 90% points. Its count includes its share of the bonds, so a formally empty shell has one too.", "In our tests against measurement (in arXiv:1505.05245 and arXiv:2007.11150), r²SCAN put the d states of Zn and Cd 1.6 to 3.2 eV too high.", "Energies are from the Fermi level, and states are counted down to −12 eV, or −17 for Sc 3d and Zn 3d. A shell may have gaps between its marks, so its centre is a mean and needn't be a level. Weight in a distant band can pull a mark far out, and the centre too.", "Densities of states are of both spins, and are converged to about 5%, except beside narrow peaks and in dips. Those at the Fermi level are averaged over about 0.1 eV, so beside a steep edge they take in its tail.", "The rest of the states lies in shells that aren't named, such as most elements' outer s, or in no orbital, as between the atoms. Most metals' empty p shells aren't projected on, so their neighbours' counts and shares take in part of that weight.", "The d shell of Sc is wide enough to take in part of the neighbours' states, so its weight in the filled states and at the Fermi level can be too high."], "values": {"filled_shells": {"Sc 3d": {"electrons_per_atom": 2.0, "centre_eV": -2.03, "lower_mark_eV": -4.4, "upper_mark_eV": -0.3}, "Ni 3d": {"electrons_per_atom": 8.9, "centre_eV": -2.17, "lower_mark_eV": -3.0, "upper_mark_eV": -1.2}, "Zn 3d": {"electrons_per_atom": 9.9, "centre_eV": -7.3, "lower_mark_eV": -7.4, "upper_mark_eV": -7.2}}, "states_at_the_fermi_level_per_eV_per_atom": 0.59, "mean_states_per_eV_per_atom_in_ranges_from_the_fermi_level": {"−1.5 to 0 eV": 0.73, "−0.3 to 0 eV": 0.63, "0 to 0.3 eV": 0.55, "0 to 1.5 eV": 0.86}, "shares_at_the_fermi_level_percent": {"Sc 3d": 48, "Ni 3d": 20, "the rest": 31}, "states_at_the_fermi_level_per_eV_per_atom_of_its_element": {"Sc 3d": 0.71, "Ni 3d": 0.3, "Zn 3d": 0.012}}, "structure": {"cell": {"a": 4.079, "b": 5.139, "c": 7.465}, "sites": [["Sc", "4i", 0, 0, 0.2959], ["Ni", "4g", 0, 0.2714, 0], ["Zn", "2b", 0, 0.5, 0.5]], "relaxed_in": "r²SCAN", "starting_structure": "a calculated one from the Open Quantum Materials Database"}, "ground_state": {"method": "r²SCAN", "program": "our DFT code", "energy_above_hull_meV_per_atom": 0, "magnetic_order": "none"}, "notes_on_the_results": {"notes": ["Within 1.5 eV of the Fermi level the density of states, per eV and atom and averaged over about 0.1 eV, is highest (1.39) at the upper end of that range. Within 1.5 eV of the Fermi level it is lowest (0.54) at −0.35 eV."]}, "run_times": {"this_property": ["Our DFT code, r²SCAN single point with density of states (5 atoms, 11×11×11 k-mesh, 21×21×21 k-mesh for the density of states): 21 s on 16 vCPUs (AMD EPYC)."]}}